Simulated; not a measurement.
{"title": "H₂O₂ breaking the Si–Si back bond of (*Si)₂(*SiH)Si(OH), on Si(100)-(2×1), with one H on each dimer atom", "sort": "cleavage of a back bond", "process": "chemical etching, by neutral molecules or atoms in a vacuum, with no ions, light or solvent", "equation": "(*Si)₂(*SiH)Si(OH) + H₂O₂(g) → (*Si)(*SiH)Si(OH)₂ + *Si(OH)", "notation": "A star marks an atom that is bound to the rest of the solid, a dot a dangling bond, and (g) one molecule or atom in the gas.", "surface": "Si(100)-(2×1), with one H on each dimer atom. On the reacting Si atom, OH took the place of H.", "molecules": ["H₂O₂, hydrogen peroxide"], "series": [{"series": "A molecule breaks one of a surface atom's bonds (the proton's relay: none; the surface: Si(100)-(2×1), with one H on each dimer atom; the site: 1; the bond: to *Si (a back bond); the atom's end groups: (OH); the atom's bonds to the solid: 3)", "what_changes": "the etchant", "here": "H₂O₂"}, {"series": "A molecule breaks one of a surface atom's bonds (the etchant: H₂O₂; the proton's relay: none; the surface: Si(100)-(2×1), with one H on each dimer atom; the site: 1; the atom's end groups: (OH); the atom's bonds to the solid: 3; the kind of bond: one to the solid)", "what_changes": "the bond", "here": "to *Si (a back bond)"}, {"series": "A molecule breaks one of a surface atom's bonds (the etchant: H₂O₂; the proton's relay: none; the surface: Si(100)-(2×1), with one H on each dimer atom; the site: 1; the bond: to *Si (a back bond); the atom's bonds to the solid: 3)", "what_changes": "the atom's end groups", "here": "(OH)"}, {"series": "A molecule breaks one of a surface atom's bonds (the etchant: H₂O₂; the proton's relay: none; the atom's end groups: (OH); the atom's bonds to the solid: 3; the kind of bond: one to the solid)", "what_changes": "the surface and its site, and where an atom has unlike bonds the one that breaks", "here": "Si(100)-(2×1), with one H on each dimer atom; site 1; (*Si)₂(*SiH)Si(OH); bond to *Si (a back bond)"}, {"series": "A molecule breaks one of a surface atom's bonds (the etchant: H₂O₂; the proton's relay: none; the surface: Si(100)-(2×1), with one H on each dimer atom; the site: 1; the atom's end groups at first: (OH); the kind of bond: one to the solid; the earlier steps' gas: H₂O)", "what_changes": "the number of earlier steps on that atom, and where an atom has unlike bonds the one that breaks", "here": "0, (*Si)₂(*SiH)Si(OH), bond to *Si (a back bond)"}], "method": {"slab": "The slab was cut from the bulk crystal, with 7 atomic layers and an H-capped back. The lowest 2 layers and their H are held. For this record DFT relaxed all but the 32 held atoms of the slab's 81 (Si₅₆H₂₄O), in a periodic cell of 10.87 by 10.87 Å at 90° (1.18 nm²) that is 27.5 Å high. The cell's sides and the held atoms' places were set beforehand, with our DFT code, another plane-wave PAW code.", "dft": "Plane-wave PAW DFT in VASP 6.6.1, with a cutoff of 500 eV, a 2×2 mesh of k-points shifted from Γ by 0.5 and 0.5 of a step, Gaussian smearing of 0.01 eV and a dipole correction. Each gas is one molecule in a box, at the same cutoff. The PAW datasets are VASP's H_GW, O_GW_new and Si, whose projectors are applied in real space on slabs. Structures were converged on r²SCAN+rVV10's own forces, to 0.03 eV/Å unless a doubt says otherwise, by our optimiser, in which a learned potential only chooses the next point. Each energy is then a single point from a fresh start, with its total moment held at a whole number. Where a closed shell on a slab had orbitals that polarise easily, or a narrow gap, a start with opposed moments was tried too, and a triplet if that won, if the gap was narrow or, in r²SCAN+rVV10, if one atom had filled and empty levels close together. A molecule with a small gap was tried at other total moments. Other methods began from r²SCAN+rVV10's moments, and on a slab kept an open shell's total. The lowest state is given, and that search can miss a lower one. The values in HSE06-D3(BJ), rev-vdW-DF2 and RPBE are such single points on r²SCAN+rVV10's structures, and not those methods' own minima or saddles. RPBE has no dispersion term, so can put a state that dispersion binds, as it does a large adsorbed molecule, far too high. The values on a finer k-mesh are single points on the same structures. Short launches in RPBE start each run, seed its spins, and print the charges of r²SCAN+rVV10's orbitals, which they then hold still. Their energies and forces, of which VASP can warn, aren't used. HSE06's exact exchange is on VASP's coarser grid (PRECFOCK = Fast), which by an estimate puts about 1% of such cases off by 0.02 to 0.05 eV, or over 10% of a small value.", "search": "Paths were searched with the potential PET-MAD (PET-MAD-S 1.6, learned from r²SCAN without spin), with D3(BJ) added. From 2 choices of reacting atoms it relaxed 112 poses with the bonds half made, tried to climb from 18 of them to saddles, and drove the bonds from 26 other starts, and found 6 paths, repeats included. One of the lowest paths was then tried in DFT. A path, or another reaction altogether, may exist. Beside those counts, a second search from 40 new starts, with another learned potential, offered DFT no further path. Paths that begin after some other reaction were refused. That was so for 2 of the first search's tries, so another reaction may come first. Products with no other broken bond were also sought from every side of the bond. A further try sought open lines along which to lead the etchant to the bond, but none looked promising in PET-MAD, so DFT followed none.", "zero_point_terms": "They are harmonic, from the vibrations of 15 atoms at and around the reacting bonds, with all the others held. DFT's are from central differences of 0.03 Å, which soften the turning of an X–H, so that a free H₂'s or HF's reads up to about 200i cm⁻¹. "}, "known_errors": ["Where 17 saddles from the same search were set against experiments, mostly for small molecules on silicon and metals, r²SCAN+rVV10's energy from the gas was off by 0.38 eV on average (70% of their mean size), and too low in 16. Against seven measured activation energies of eliminations from silanes, halodisilanes and germanes in the gas, r²SCAN+rVV10 with zero-point terms was off by 0.18 eV on average (8%), and missed our mark on the changes between like reactions (0.28 eV off, or about 100% of their mean size). On those molecules ωB97M-V (7%) and CCSD(T) (5%) met our marks. The highest step of one atom's removal didn't predict the measured activation energies of eight whole etches of Si and SiO₂, and missed our mark. Three of those, all by halogens or their atoms, had a stage for which no path to a stable product was found, and the other five were off by 0.8 eV on average (about 80%). These checks, and any counts of repeated searches, are from calculations in our DFT code, another code. The quickest 26 of 28 steps that were searched afresh in both codes had the same sort of outcome, though in one a search found only a part of the path. Their r²SCAN+rVV10 barriers and other energies differed by a mean 0.018 eV (under 2%), and by at most 0.05 eV but for two reaction energies (0.13 and 0.28 eV), whose searches probably found different products. The other 2 weren't compared.", "In a random 44 steps with a whole barrier, a harder search from another seed moved that by a mean 0.04 eV (3%), and lowered no highest saddle by over 0.05 eV, but in two it found only a barrier 0.3 or 0.5 eV (5 or 48%) higher. Of eight with a partial or stray path, it lowered one by 1.05 eV (75% of those barriers' mean). Of 11 with no barrier, it gave a saddle in one. ", "Energies are electronic ones, extrapolated to no smearing, with no zero-point, thermal or entropy terms and no spin–orbit coupling. They hold for this slab and coverage, and the slab's size wasn't varied for this case."], "doubts": ["In this step both of the molecule's halves form new bonds. A step in which one atom is taken and the rest escapes as a radical wasn't searched, and may be easier.", "This is the flat monohydride, whereas a wafer that was last cleaned in HF is rougher and richer in H."], "reacting_bonds": {"mechanism_searched": "The reacting Si atom gains OH, and the Si atom from which it parts gains OH.", "where_the_product's_search_began": "directly", "bonds_to_form": ["Si49–O82", "Si41–O83"], "bonds_to_break": ["O82–O83", "Si49–Si41"]}, "outcome": "No path for this step was found, so the barrier is unknown. The search ended thus: “The etchant had already reacted where the path began.” The product is the lowest that a separate search with the potential found, relaxed by DFT.", "values": [{"quantity": "barrier", "definition": "No path was found.", "eV": null}, {"quantity": "adsorption energy", "definition": "The energy of the adsorbed complex less that of the reactants apart. It's negative where the gas binds, before it reacts. Only places near the reacting sites were searched.", "eV": {"r²SCAN+rVV10": -0.5, "HSE06-D3(BJ)": -0.43, "rev-vdW-DF2": -0.46, "RPBE": -0.03, "r²SCAN+rVV10 on a finer k-mesh": -0.5}, "agreement": "The slab's 3 methods with dispersion agree on the sign, and span 0.07 eV, or 14% of r²SCAN+rVV10's value.", "zero_point_term_to_add_eV": {"r²SCAN+rVV10": 0.08}}, {"quantity": "reaction energy", "definition": "The energy of the surface after the step less that of the reactants apart. It's negative where the step releases energy.", "eV": {"r²SCAN+rVV10": -4.39, "HSE06-D3(BJ)": -4.16, "rev-vdW-DF2": -4.07, "RPBE": -3.28, "r²SCAN+rVV10 on a finer k-mesh": -4.39}, "agreement": "The slab's 3 methods with dispersion agree on the sign, and span 0.32 eV, or 7% of r²SCAN+rVV10's value. RPBE, without dispersion, has the same sign as r²SCAN+rVV10.", "zero_point_term_to_add_eV": {"r²SCAN+rVV10": 0.07}}], "states": {"about": "All of these are r²SCAN+rVV10's, unless a key names another method. An atom's number is its place in the cell, and a bonded neighbour is any atom within about 1.3 times the sum of the covalent radii, which at a saddle can be a mere contact. Energies count from the surface before the step, with any arriving gas far away. Stiff vibrations are the harmonic ones above 1300 cm⁻¹, of the atoms around the reacting bonds alone. A slab's gap and edges are those of the whole thin slab at its k-points, surface states and underside included, so they aren't the material's own. Those points omit Γ, so they can overstate even the slab's gap, and serve only to compare states. Where a molecule has no bound empty level, its LUMO is a state of its box. The dipole is the whole cell's, and is positive where its positive end is on top. Bader's charges are left out where their basins were doubtful, and on a slab with covalent bonds between like atoms, where their signs can mislead. Hirshfeld's are on another scale, and are usually several times smaller. ", "in_order": [{"state": "the surface before the step", "is": "a minimum", "lengths_Å": {"Si49–Si41": 2.35}, "stiff_vibrations_per_cm": [2146, 2165, 3816], "bonded_neighbours_Å": {"Si41": "Si37 2.35, Si49 2.35, Si50 2.36, Si34 2.38", "Si49": "O80 1.66, Si41 2.35, Si48 2.36, Si52 2.42"}, "hirshfeld_charges_e": {"Si41": 0.0, "Si49": 0.17}, "gap_eV": {"r²SCAN+rVV10": 1.66, "HSE06-D3(BJ)": 2.09}, "band_edges_from_the_vacuum_eV": {"r²SCAN+rVV10": {"highest_filled": -5.13, "lowest_empty": -3.48}, "HSE06-D3(BJ)": {"highest_filled": -5.39, "lowest_empty": -3.3}}, "dipole_e_Å": 0.11}, {"state": "the arriving gas", "is": "a molecule of H₂O₂", "lengths_Å": {"O82–O83": 1.45}, "stiff_vibrations_per_cm": [1326, 1430, 3721, 3733], "bonded_neighbours_Å": {"O82": "H84 0.97, O83 1.45", "O83": "H85 0.97, O82 1.45"}, "hirshfeld_charges_e": {"O82": -0.16, "O83": -0.16}, "homo_lumo_gap_eV": {"r²SCAN+rVV10": 5.91, "HSE06-D3(BJ)": 7.35}}, {"state": "the adsorbed complex", "is": "a minimum off the path, the lowest that was found with the gas whole, which may lie at another site", "energy_eV": -0.5, "lengths_Å": {"O82–O83": 1.46, "O83–H81": 1.87, "H85–H73": 1.7}, "stiff_vibrations_per_cm": [1345, 1483, 2097, 2151, 3499, 3552, 3578], "bonded_neighbours_Å": {"H73": "Si50 1.50", "H81": "O80 0.98", "O82": "H84 0.98, O83 1.46", "O83": "H85 0.97, O82 1.46", "H85": "O83 0.97"}, "hirshfeld_charges_e": {"H73": -0.07, "H81": 0.12, "O82": -0.13, "O83": -0.12, "H85": 0.13}, "gap_eV": {"r²SCAN+rVV10": 1.66, "HSE06-D3(BJ)": 2.09}, "dipole_e_Å": -0.12}, {"state": "the surface after the step", "is": "a minimum", "energy_eV": -4.39, "lengths_Å": {"Si49–O82": 1.67, "Si41–O83": 1.67, "O82–O83": 2.38, "Si49–Si41": 3.79}, "stiff_vibrations_per_cm": [2130, 2150, 3625, 3794, 3806], "bonded_neighbours_Å": {"Si41": "O83 1.67, Si50 2.34, Si34 2.34, Si37 2.34", "Si49": "O82 1.67, O80 1.68, Si52 2.40, Si48 2.42", "O82": "H84 0.96, Si49 1.67", "O83": "H85 0.97, Si41 1.67"}, "hirshfeld_charges_e": {"Si41": 0.15, "Si49": 0.3, "O82": -0.28, "O83": -0.25}, "gap_eV": {"r²SCAN+rVV10": 1.85, "HSE06-D3(BJ)": 2.29}, "band_edges_from_the_vacuum_eV": {"r²SCAN+rVV10": {"highest_filled": -5.12, "lowest_empty": -3.27}, "HSE06-D3(BJ)": {"highest_filled": -5.41, "lowest_empty": -3.12}}, "dipole_e_Å": 0.14}]}, "structures": {"about": "Positions in Å of the reacting groups and the atoms that hold them, with the vacuum along +z. The minima and saddles are r²SCAN+rVV10's. The slab is periodic in its plane, so two bonded atoms may be printed a cell apart.", "the surface before the step": "Si34 2.72 8.16 12.48; Si37 5.44 5.43 12.23; Si41 4.15 6.72 13.72; Si48 1.44 4.01 13.71; Si49 3.22 4.95 14.94; Si50 5.94 7.64 14.94; Si52 4.93 3.23 14.93; O80 2.83 5.48 16.47", "the surface after the step": "Si34 2.74 8.24 12.35; Si37 5.40 5.42 12.25; Si41 4.22 6.92 13.60; Si48 1.43 3.89 13.93; Si49 3.00 4.07 15.77; Si50 5.99 7.70 14.91; Si52 5.05 3.06 15.04; O80 2.59 2.90 16.91; O82 2.89 5.34 16.85; O83 3.15 6.13 14.62; H84 2.74 5.01 17.74; H85 2.99 6.55 15.48"}, "run_times": ["relaxations with the learned potential PET-MAD and D3(BJ) (81 atoms): 51 s on 8 vCPUs (AMD EPYC).", "search for the step's paths with the learned potential PET-MAD and D3(BJ), 2 runs (85 atoms): 2,009 to 5,337 s each on 16 vCPUs (AMD EPYC).", "starts for a second search with the learned potential PET-MAD and D3(BJ), 2 runs (85 atoms): 192 to 348 s each on 8 vCPUs (AMD EPYC, Intel Xeon).", "searches for saddles and their ends with a learned potential, and not DFT, 2 runs (85 atoms): 179 to 258 s each on one shared H100.", "search for the lowest product with the learned potential PET-MAD and D3(BJ) (85 atoms): 376 s on 16 vCPUs (AMD EPYC).", "search for open lines to the bond with the learned potential PET-MAD and D3(BJ) (85 atoms): 776 s on 16 vCPUs (AMD EPYC).", "search for an intact product with the learned potential PET-MAD and D3(BJ) (85 atoms): 638 s on 16 vCPUs (AMD EPYC).", "single points of a molecule or a capped cluster in HSE06-D3(BJ), ωB97M-V, r²SCAN+rVV10, in a triple-zeta basis, in PySCF (4 atoms): 19 s on 8 vCPUs (Intel Xeon)."]}